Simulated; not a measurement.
{"formula": "LuSc(BO3)2", "space_group": "R-3", "property": "effective masses", "method": {"name": "r²SCAN without spin–orbit coupling or phonons, as the bare bands' conductivity masses, averaged over each edge's carriers at 300 K", "program": "The DFT code and BoltzTraP2 26.3.1", "known_error": "In our tests against HSE06 with spin–orbit coupling, r²SCAN's mean masses were 8% off for the electrons of 12 semiconductors and 13% off for the holes of nine, which were mostly too light."}, "notes": ["A carrier's mass is the harmonic mean over directions.", "The distance to the next band is the least at one k-point, among the states within 0.1 eV of the edge.", "r²SCAN puts lutetium's filled 4f level too high, so it may form the valence top here or mix into it, where a real crystal's doesn't.", "Coordinates of k are in the reciprocal axes of the conventional cell.", "The remaining notes are on the crystal's structure and ground state.", "The gap in r²SCAN is typically 20 to 30% too narrow, by our tests."], "values": {"electron_mass_mₑ": 2.2, "electron_masses_by_direction_mₑ": {"in the ab plane": 2.0, "along c": 2.7}, "electron_density_of_states_mass_mₑ": 4.3, "effective_density_of_conduction_states_at_300_K_per_cm3": 2.2e+20, "conduction_bottom_at": "zone-boundary point k = (0, 0.5, 1)", "distance_to_the_next_conduction_band_eV": 0.28, "hole_mass_mₑ": 1.8, "hole_masses_by_direction_mₑ": {"in the ab plane": 1.5, "along c": 2.9}, "hole_density_of_states_mass_mₑ": 4.3, "effective_density_of_valence_states_at_300_K_per_cm3": 2.2e+20, "valence_top_at": "zone-boundary point k = (0, 0.5, 1)", "distance_to_the_next_valence_band_eV": 0.28}, "structure": {"cell": {"a": 4.838, "c": 15.722}, "sites": [["Lu", "3a", 0, 0, 0], ["Sc", "3b", 0, 0, 0.5], ["B", "6c", 0, 0, 0.2465], ["O", "18f", 0.0131, 0.291, 0.2475]], "relaxed_in": "r²SCAN", "starting_structure": "a calculated one from the Materials Project"}, "ground_state": {"method": "r²SCAN", "program": "dft", "energy_above_hull_meV_per_atom": 4, "magnetic_order": "none"}, "run_times": {"this_property": ["r²SCAN single point with band energies (10 atoms, 98 k-points, bands at 114 k-points): 9 s on 4 vCPUs (Intel Xeon).", "r²SCAN single point with band energies, 4 runs (10 atoms, 98 k-points): from 4 s (bands at 267 k-points) to 11 s (bands at 320 k-points) on 16 vCPUs (Intel Xeon), summing to 30 s.", "BoltzTraP2, band interpolation and Boltzmann transport (10 atoms, 4 bands, 622 irreducible k-points): 12 s on 4 vCPUs (AMD EPYC).", "Together these used 9.4 vCPU-minutes."]}}